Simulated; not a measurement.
{"formula": "Ni2Mn3O8", "space_group": "C2/m", "property": "band gap and magnetic moments under pressure", "method": {"name": "r²SCAN+U (U = 2.4 eV on Ni and 1.7 eV on Mn), from cells of slightly less and more volume with the shape and atoms relaxed, at 0 K", "program": "dft", "known_error": "In our tests of r²SCAN on nine mostly stiff crystals without moments, the gap's dE/d ln V was on average 1.0 eV from the measured one and its dE/dP 7 meV per GPa, though a soft crystal's error per GPa can be many times that, and those tests say nothing of a magnet's slopes."}, "notes": ["The remaining notes are on the crystal's structure and ground state.", "In our tests on oxides, the gap in r²SCAN with a U missed measured ones by 0.5 eV on average, and was about as often too wide as too narrow.", "r²SCAN+U can choose the wrong magnetic order, or give one to a crystal that really has none."], "structure": {"cell": {"a": 9.403, "b": 5.69, "c": 4.875, "beta": 96.67}, "sites": [["Ni", "4i", 0.29, 0, 0.9431], ["Mn", "2a", 0, 0, 0], ["Mn", "4h", 0, 0.2563, 0.5], ["O", "4i", 0.1034, 0, 0.3501], ["O", "4i", 0.3916, 0, 0.617], ["O", "8j", 0.117, 0.2289, 0.8498]], "relaxed_in": "r²SCAN+U (U = 2.4 eV on Ni and 1.7 eV on Mn)", "starting_structure": "a calculated one, made by putting other elements into a structure from the Materials Project or the Crystallography Open Database and relaxing it with the learned potential PET-OMat"}, "values": {"gap_slope_with_pressure_meV_per_GPa": 14.2, "gap_slope_with_log_volume_eV": -2.08, "least_direct_gap_slope_with_log_volume_eV": -2.55, "log_moment_slope_with_log_volume": 0.43, "hydrostatic_bulk_modulus_GPa": 146}, "ground_state": {"method": "r²SCAN+U", "program": "dft", "energy_above_hull_meV_per_atom": 29, "band_gap_eV": 1.83, "magnetic_order": "ferrimagnetic"}, "notes_on_the_results": {"notes": ["With 2% less and more volume (steps of 0.02 in ln V), and the shape and atoms relaxed, in the same magnetic order, the pressure changes by +3.02 and −2.83 GPa, which is a bulk modulus of 146 GPa. Each 1% of volume changes a by 0.59%, b by 0.20% and c by 0.27%, and the angles too.", "The r²SCAN+U gap changes by +43 meV when squeezed and by −40 meV when stretched, so dE/d ln V is −2.08 eV and dE/dP is 14.2 meV per GPa.", "The least direct gap changes by +52 meV when squeezed and by −50 meV when stretched, so its dE/d ln V is −2.55 eV and its dE/dP is 17.5 meV per GPa.", "The integral of the spin density's size, which is 1.02 μB per atom, changes by −0.87% when squeezed and by +0.87% when stretched, so d ln m/d ln V is 0.43. The net moment doesn't change."]}, "run_times": {"this_property": ["r²SCAN+U relaxation in a fixed cell, 7 runs (13 atoms, 288 k-points, spin-polarised): from 9 s (1 step) to 29 s (5 steps) on 16 vCPUs, summing to 2.3 min.", "r²SCAN+U single point with band energies, 3 runs (13 atoms, 288 k-points, bands at 80 k-points, spin-polarised): 12 to 27 s each on 16 vCPUs, summing to 57 s.", "Together these used 51 vCPU-minutes."]}}